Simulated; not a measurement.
{"formula": "Fe4Ir", "space_group": "I4/m", "property": "plasma frequency and Fermi velocity", "method": {"name": "r²SCAN", "program": "The DFT code and BoltzTraP2 26.3.1", "known_error": "In our tests on 28 metals, its plasma frequencies missed the measured ones by 13% in the median and were mostly too high, most of all in the magnets Fe and FeSn, at 1.7 and 2.6 times the measured."}, "notes": ["BoltzTraP2 interpolated the bands from 1311 irreducible k-points. The sums over the Fermi surface are at 300 K, without spin–orbit coupling. The plasma frequency is Drude's, unscreened. All electrons are taken to have one mean free path λ, which isn't calculated. Correlations that make electrons heavier are left out.", "These are the figures of the magnetic order that is given, and can change much with that order.", "The remaining notes are on the crystal's structure and ground state.", "r²SCAN puts the magnetic metals Cr, Fe and Co too low in energy beside many of their compounds, so one that has been made can seem unstable, most of all where that element is among its competing phases.", "The magnetic orders were compared without spin–orbit coupling, which is strong on Ir, and can change which is lowest.", "r²SCAN can give a metal moments that are too large, or that the real one lacks, and can choose the wrong order."], "structure": {"cell": {"a": 6.541, "c": 2.91}, "sites": [["Fe", "8h", 0.1946, 0.3977, 0], ["Ir", "2a", 0, 0, 0]], "relaxed_in": "r²SCAN", "starting_structure": "a calculated one from the Alexandria database"}, "values": {"plasma_frequency_eV": 4.74, "rms_fermi_velocity_1e5_m_per_s": 4.98, "resistivity_times_mean_free_path_1e-16_ohm_m2": 12.6, "lowest_plasma_frequency_eV": 4.7, "highest_plasma_frequency_eV": 4.8, "resistivity_times_mean_free_path_along_best_axis_1e-16_ohm_m2": 11.3, "resistivity_times_mean_free_path_along_worst_axis_1e-16_ohm_m2": 13.4, "spin_polarisation_of_current_percent": 40}, "ground_state": {"method": "r²SCAN", "program": "dft", "energy_above_hull_meV_per_atom": 5, "magnetic_order": "ferromagnetic"}, "notes_on_the_results": {"notes": ["The plasma frequency is 4.70 eV in the ab plane and 4.80 along c, with a root mean square of 4.74.", "The resistivity times λ is 13.4 × 10⁻¹⁶ Ω m² in the ab plane and 11.3 along c, with a harmonic mean of 12.6.", "The mean plasma frequency is 3.96 eV for the majority spin and 2.60 eV for the minority spin, which add in squares. In these sums the two spins have 0.17 and 0.26 states per eV and atom, with root-mean-square velocities of 6.61 and 3.52 × 10⁵ m/s. With one relaxation time, the current's spin polarisation is 40%, in favour of the majority spin."]}, "run_times": {"this_property": ["r²SCAN single point with band energies, 6 runs (5 atoms, 1,536 k-points, spin-polarised): from 11 s (bands at 181 k-points) to 18 s (bands at 655 k-points) on 16 vCPUs, summing to 88 s.", "BoltzTraP2, band interpolation and Boltzmann transport, 3 runs (5 atoms): from 21 s (12 bands, 181 irreducible k-points) to 25 s (11 bands, 527 irreducible k-points) on 4 vCPUs (AMD EPYC), summing to 67 s.", "Together these used 28 vCPU-minutes."]}}